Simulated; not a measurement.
{"material": "A free film of polar orthorhombic (Pca2₁) HfO2 with (100) faces, 6 layers of cations thick, in a 1×2 cell, at its crystal's own lattice, bare, doped with 1 × (2 Nd for Hf and 1 O vacancy) in the cell", "series": ["A free film of polar orthorhombic (Pca2₁) HfO2 with (100) faces, 6 layers of cations thick, in a 1×2 cell, at its crystal's own lattice, bare, doped with 1 × (a dopant's neutral group) in the cell. What changes is the dopant.", "A free film of HfO2, 6 layers of cations thick, with 4 in each, at its crystal's own lattice, doped with 1 × (2 Nd for Hf and 1 O vacancy) in the cell. What changes is the phase and its face.", "A free film of a compound in the phase polar orthorhombic (Pca2₁) with (100) faces, 6 layers of cations thick, in a 1×2 cell, at its crystal's own lattice, bare, doped with 1 × (2 Nd for the host's cation and 1 O vacancy) in the cell. What changes is the compound."], "method": "Plane-wave PAW DFT in VASP 6.6.1, with static nuclei and a 600 eV cutoff, on a neutral periodic film of Hf22Nd2O47 with 14 Å of vacuum and a dipole correction. It was cut from the crystal's r²SCAN+rVV10 structure (indexed on a cell of 5.225, 5.015 and 5.038 Å at 90.0°, 90.0° and 90.0°), with a face of 5.015 × 10.076 Å at 90.0°. The 4f shell of Nd is held in the core. Energies are on a 2×1 k-mesh that is shifted off Γ. Levels are on a 2×1 one with Γ, which can miss a band's edge, and so are HSE06's energies, as differences from r²SCAN+rVV10's. One-shot HSE06 is HSE06's energy and levels on r²SCAN+rVV10's orbitals, without self-consistency. There is no vibrational energy, substrate or electrode. The cell has 24 cation sites, 4 in each layer, so the dopants aren't dilute. At each depth the learned potential PET-MAD, with an electrostatic term of ours, searched their sites and surroundings, from the undoped film's r²SCAN+rVV10 structure. The dopants stay in the named layers of cations, or for an anion beside them, and anything that only balances their charge may lie about a layer further. The middle is only 2 layers under a face's, so it isn't the bulk. It is both central layers, which dopants may share, so the sign of the vacuum's step there can depend on which the search took. r²SCAN+rVV10 relaxed the lowest few, with every atom free and steps from PET-MAD, and the other functionals' values are single points on the lowest that keeps the phase, or failing that the lowest. For the solution energy the undoped film takes up 2 cations of hexagonal Nd2O3 and gives off 2 cations of monoclinic HfO2. By our own mark, a doped film keeps its phase if the bonds of the half of its cations that lie furthest from the dopants are, as vectors, within 0.16 Å of the undoped film's on average.", "known_errors": ["r²SCAN+rVV10's segregation energies, against 4 estimated from annealed surfaces (Y in ZrO2 and Al2O3, Ca in MgO and Mg in Al2O3): 143% off on average (our mark is 50%), and 3 are too large in size; 4 of 4 have the right sign. This missed our marks. Their trends across dopants, and the solution energies, are unchecked.", "The crystals' ionisation energies in HSE06, one-shot or self-consistent, against 9 from photoemission on oxides and GaN: 7% off on average (our mark is 10%), and 3 are too large in size; the changes between them are 71% off (mark 50%), and 24 of 27 go the right way. This missed our marks.", "A search with twice the effort, from another seed, found a lower form, by over 0.05 eV a cell, in 3 of 35 of the dopants' depths that keep their phase. The largest gain was 1.05 eV a cell, or 70% of their mean solution energy.", "In PBEsol, Quantum ESPRESSO's energies for each area differ from VASP's by 1.1% on average, in 82 of our bare films.", "On average over the 348 of our bare HfO2 films that had both, one-shot HSE06 differs from self-consistent HSE06 by 0.3% in the energy for each area, +0.05 eV (+0.6%) in the ionisation energy and +0.13 eV (+2.5%) in the gap.", "Another code, our DFT code, with its own PAW files, puts the polar, antipolar and tetragonal crystals' r²SCAN+rVV10 energies over the monoclinic's within 2.1 meV per cation of VASP's, and within 3.5%.", "A dopant's own empty level may be further off. One-shot gaps are wider than self-consistent ones by 10% in TiO2, 32% in CeO2, and within 5% of them in our other compounds that had both.", "A doped film often has several nearly tied forms, and which is lowest can change the vacuum's step by 1 eV, or as much as its whole size."], "doubts": ["Some of these results are doubtful; see the notes after them."], "thickness_at_the_crystal's_density_nm": 1.57, "segregation_energy_eV_per_Nd": {"about": "The film's energy with the dopants there, over that with them in its middle.", "in the top layer": {"r²SCAN+rVV10": -1.149, "r²SCAN": -1.03, "PBEsol": -1.02, "LDA": -1.209, "one-shot HSE06": -0.884, "methods_agree_on_the_sign": "yes"}, "in the second layer": {"r²SCAN+rVV10": -0.833, "r²SCAN": -0.8, "PBEsol": -0.868, "LDA": -0.978, "one-shot HSE06": -0.814, "methods_agree_on_the_sign": "yes"}}, "about_the_edges": "Against the vacuum beside each face. The film's own edges are its last filled and first empty levels, wherever in the film they lie.", "the_undoped_film's_own_edges_eV": {"r²SCAN+rVV10": {"top": {"ionisation_energy": 7.66, "electron_affinity": 3.38}, "bottom": {"ionisation_energy": 7.66, "electron_affinity": 3.38}, "gap": 4.29}, "one-shot HSE06": {"top": {"ionisation_energy": 8.44, "electron_affinity": 2.91}, "bottom": {"ionisation_energy": 8.43, "electron_affinity": 2.9}, "gap": 5.53}}, "about_the_sites": "Coordinations are Hoppe's effective ones, with their weighted bond lengths, and charges are Bader's. A vacancy's place is the undoped film's O site that is left over when the others are paired with the doped film's anions. Those often move so that two or more sites share the vacancy, and another of them, a few Å away, could then as well have been given.", "with_the_dopants": {"in the top layer": {"search": "PET-MAD relaxed 808 starts, of which 177 left the phase, and r²SCAN+rVV10 relaxed 4. Of PET-MAD's starts, 12 came from the forms that like dopants or hosts take. The others ended -0.65 (out of the phase), -0.57 (out of the phase) and -0.57 (out of the phase) eV from this one.", "r²SCAN+rVV10_change_in_the_bonds_far_from_them_A": 0.02, "that_change_in_each_layer_from_the_top_A": [0.86, 0.24, 0.08, 0.03, 0.01, 0.01], "solution_energy_eV_per_Nd": {"r²SCAN+rVV10": -0.248, "r²SCAN": -0.186, "PBEsol": -0.234, "LDA": -0.387, "one-shot HSE06": -0.154, "methods_agree_on_the_sign": "yes"}, "change_from_the_undoped_film_in_the_top's_vacuum_over_the_bottom's_eV": {"r²SCAN+rVV10": -1.0, "r²SCAN": -1.01, "PBEsol": -0.97, "LDA": -0.98}, "the_film's_own_edges_eV": {"r²SCAN+rVV10": {"top": {"ionisation_energy": 6.67, "electron_affinity": 2.39}, "bottom": {"ionisation_energy": 7.67, "electron_affinity": 3.38}, "gap": 4.28}, "one-shot HSE06": {"top": {"ionisation_energy": 7.45, "electron_affinity": 1.92}, "bottom": {"ionisation_energy": 8.44, "electron_affinity": 2.92}, "gap": 5.52}}, "r²SCAN+rVV10_sites": [{"what": "Nd", "depth_under_the_top_layer_A": -0.16, "coordination": 4.7, "bond_A": 2.331, "bader_charge_e": 2.15}, {"what": "Nd", "depth_under_the_top_layer_A": -0.38, "distances_to_those_before_A": [4.89], "coordination": 5.1, "bond_A": 2.353, "bader_charge_e": 2.18}, {"what": "O vacancy", "depth_under_the_top_layer_A": -1.06, "distances_to_those_before_A": [2.0, 4.09]}]}, "in the second layer": {"search": "PET-MAD relaxed 809 starts, of which 130 left the phase, and r²SCAN+rVV10 relaxed 5. Of PET-MAD's starts, 13 came from the forms that like dopants or hosts take. The others ended +0.92 (out of the phase), +1.18, +1.18 and +1.22 eV from this one.", "r²SCAN+rVV10_change_in_the_bonds_far_from_them_A": 0.02, "that_change_in_each_layer_from_the_top_A": [0.98, 0.55, 0.12, 0.04, 0.02, 0.01], "solution_energy_eV_per_Nd": {"r²SCAN+rVV10": 0.067, "r²SCAN": 0.044, "PBEsol": -0.082, "LDA": -0.156, "one-shot HSE06": -0.084, "methods_agree_on_the_sign": "no"}, "change_from_the_undoped_film_in_the_top's_vacuum_over_the_bottom's_eV": {"r²SCAN+rVV10": -0.1, "r²SCAN": -0.09, "PBEsol": -0.1, "LDA": -0.09}, "the_film's_own_edges_eV": {"r²SCAN+rVV10": {"top": {"ionisation_energy": 7.58, "electron_affinity": 3.27}, "bottom": {"ionisation_energy": 7.67, "electron_affinity": 3.37}, "gap": 4.31}, "one-shot HSE06": {"top": {"ionisation_energy": 8.35, "electron_affinity": 2.81}, "bottom": {"ionisation_energy": 8.45, "electron_affinity": 2.9}, "gap": 5.54}}, "r²SCAN+rVV10_sites": [{"what": "Nd", "depth_under_the_top_layer_A": 2.44, "coordination": 6.7, "bond_A": 2.369, "bader_charge_e": 2.2}, {"what": "Nd", "depth_under_the_top_layer_A": 2.56, "distances_to_those_before_A": [4.68], "coordination": 5.8, "bond_A": 2.356, "bader_charge_e": 2.15}, {"what": "O vacancy", "depth_under_the_top_layer_A": 1.16, "distances_to_those_before_A": [4.18, 2.3]}]}, "in the middle": {"search": "PET-MAD relaxed 811 starts, of which 453 left the phase, and r²SCAN+rVV10 relaxed 4. Of PET-MAD's starts, 15 came from the forms that like dopants or hosts take. The others ended -0.46 (out of the phase), +0.18 and +0.19 eV from this one.", "r²SCAN+rVV10_change_in_the_bonds_far_from_them_A": 0.14, "that_change_in_each_layer_from_the_top_A": [0.38, 0.45, 0.41, 0.11, 0.06, 0.03], "solution_energy_eV_per_Nd": {"r²SCAN+rVV10": 0.9, "r²SCAN": 0.844, "PBEsol": 0.787, "LDA": 0.822, "one-shot HSE06": 0.73, "methods_agree_on_the_sign": "yes"}, "change_from_the_undoped_film_in_the_top's_vacuum_over_the_bottom's_eV": {"r²SCAN+rVV10": -0.77, "r²SCAN": -0.77, "PBEsol": -0.7, "LDA": -0.7}, "the_film's_own_edges_eV": {"r²SCAN+rVV10": {"top": {"ionisation_energy": 6.9, "electron_affinity": 3.65}, "bottom": {"ionisation_energy": 7.67, "electron_affinity": 4.41}, "gap": 3.25}, "one-shot HSE06": {"top": {"ionisation_energy": 7.67, "electron_affinity": 3.43}, "bottom": {"ionisation_energy": 8.44, "electron_affinity": 4.19}, "gap": 4.25}}, "r²SCAN+rVV10_sites": [{"what": "Nd", "depth_under_the_top_layer_A": 5.57, "coordination": 6.0, "bond_A": 2.34, "bader_charge_e": 2.11}, {"what": "Nd", "depth_under_the_top_layer_A": 5.35, "distances_to_those_before_A": [3.5], "coordination": 5.9, "bond_A": 2.339, "bader_charge_e": 2.14}, {"what": "O vacancy", "depth_under_the_top_layer_A": 4.33, "distances_to_those_before_A": [2.06, 2.12]}]}}, "r²SCAN+rVV10_structure_with_the_dopants_in_the_top_layer": {"cell_A": [[5.015, 0.0, 0.0], [0.0, 10.076, 0.0], [0.0, 0.0, 29.5]], "fractional_positions": {"O": "0.4388 0.0473 0.7621; 0.3101 0.7448 0.7548; 0.1656 0.3169 0.7464; 0.8562 0.5739 0.7057; 0.8923 0.0717 0.7015; 0.4715 0.2508 0.6726; 0.4416 0.5015 0.6704; 0.4446 0.0032 0.6694; 0.4979 0.7592 0.6687; 0.9960 0.7809 0.6610; 0.9510 0.2990 0.6554; 0.0747 0.5533 0.6088; 0.0679 0.0510 0.6064; 0.5506 0.2445 0.5869; 0.5556 0.7447 0.5859; 0.5419 0.4953 0.5819; 0.5430 0.9960 0.5807; 0.0742 0.8002 0.5650; 0.0766 0.3018 0.5641; 0.9335 0.5502 0.5177; 0.9364 0.0495 0.5165; 0.4604 0.7444 0.4994; 0.4622 0.2444 0.4993; 0.4659 0.4942 0.4925; 0.4677 0.9944 0.4917; 0.9332 0.2985 0.4759; 0.9344 0.7974 0.4758; 0.0680 0.5462 0.4278; 0.0676 0.0458 0.4273; 0.5405 0.7444 0.4122; 0.5394 0.2446 0.4120; 0.5353 0.4937 0.4015; 0.5351 0.9937 0.4011; 0.0658 0.2930 0.3877; 0.0665 0.7930 0.3876; 0.9500 0.5364 0.3372; 0.9504 0.0361 0.3369; 0.4763 0.7434 0.3255; 0.4766 0.2435 0.3254; 0.4808 0.4919 0.3077; 0.4811 0.9919 0.3074; 0.9572 0.2778 0.2993; 0.9567 0.7780 0.2992; 0.0081 0.5070 0.2449; 0.0083 0.0070 0.2447; 0.4964 0.7393 0.2380; 0.4969 0.2396 0.2379", "Nd": "0.6658 0.8829 0.7310; 0.7428 0.3662 0.7239", "Hf": "0.2448 0.1435 0.7167; 0.2197 0.6501 0.7017; 0.7318 0.1228 0.6369; 0.7260 0.6203 0.6352; 0.2752 0.3681 0.6233; 0.2827 0.8747 0.6219; 0.2698 0.6206 0.5467; 0.2697 0.1211 0.5464; 0.7354 0.3688 0.5348; 0.7376 0.8696 0.5341; 0.7358 0.6196 0.4575; 0.7367 0.1202 0.4571; 0.2696 0.3687 0.4462; 0.2700 0.8688 0.4460; 0.2651 0.6205 0.3679; 0.2647 0.1206 0.3677; 0.7396 0.3686 0.3572; 0.7401 0.8685 0.3571; 0.7430 0.6233 0.2759; 0.7434 0.1233 0.2758; 0.2606 0.3662 0.2698; 0.2603 0.8662 0.2697"}}, "notes_on_the_results": {"doubts": ["The film with the dopants in the top layer is only metastable. Another, in which the bonds far from them change by 0.38 Å, lies 0.65 eV a cell lower in r²SCAN+rVV10. No barrier towards the lower film was calculated, so this one may only rest on a shoulder on the way there.", "With the host's own atoms put back, the film with the dopants in the top layer relaxes in PET-MAD to 0.42 eV over the undoped film, so its values probably include a lasting rearrangement of the host.", "PET-MAD hasn't shown that the film with the dopants in the second layer returns to its phase with the host's own atoms put back, so its values may include a lasting rearrangement of the host.", "The film with the dopants in the middle is only metastable. Another, in which the bonds far from them change by 0.34 Å, lies 0.46 eV a cell lower in r²SCAN+rVV10. No barrier towards the lower film was calculated, so this one may only rest on a shoulder on the way there.", "With the dopants in the middle, the bonds of a face's layer change by 0.38 Å, though the film passes our mark, so the values that count from it include that rearrangement.", "The undoped film may have such a lower form too, whether or not its own record has found one, so this doesn't show that the dopants cause it."]}, "run_times": ["a crystal's r²SCAN+rVV10 relaxation in VASP, with steps from PET-MAD, 2 runs (5 to 12 atoms): 235 to 430 s each on 8 vCPUs (AMD EPYC).", "a search of the faces with the learned potential PET-MAD, 4 runs (36 to 72 atoms): 100 to 260 s each on 16 vCPUs (AMD EPYC, Intel Xeon).", "a film's r²SCAN+rVV10 relaxation in VASP, with steps from PET-MAD, 21 runs (36 to 72 atoms): 495 to 2,452 s each on 16 vCPUs (AMD EPYC, Intel Xeon).", "a search of the dopants' sites with the learned potential PET-MAD, 12 runs (71 atoms): 297 to 699 s each on 32 vCPUs (AMD EPYC, Intel Xeon).", "a search of the dopants' sites with the learned potential PET-MAD, 8 runs (71 atoms): 23 to 94 s each on 8 vCPUs (AMD EPYC, Intel Xeon).", "a film's single points in VASP, in r²SCAN+rVV10, r²SCAN, PBEsol and the LDA, with Bader's charges by critic2, 4 runs (71 to 72 atoms): 1,108 to 1,712 s each on 16 vCPUs (AMD EPYC, Intel Xeon).", "a film's one-shot HSE06 single point in VASP, after one in r²SCAN+rVV10, 4 runs (71 to 72 atoms): 447 to 1,094 s each on 16 vCPUs (AMD EPYC).", "a crystal's single points in VASP, in r²SCAN+rVV10, r²SCAN, PBEsol and the LDA, with Bader's charges by critic2, 2 runs (5 to 24 atoms): 89 to 468 s each on 8 vCPUs (AMD EPYC).", "a crystal's one-shot HSE06 single point in VASP, after one in r²SCAN+rVV10, 3 runs (5 to 24 atoms): 54 to 284 s each on 8 vCPUs (AMD EPYC).", "a crystal's r²SCAN+rVV10 relaxation in VASP, with steps from PET-MAD (12 atoms): 473 s on 16 vCPUs (AMD EPYC).", "a crystal's single points in VASP, in r²SCAN+rVV10, r²SCAN, PBEsol and the LDA, with Bader's charges by critic2 (12 atoms): 176 s on 16 vCPUs (AMD EPYC)."]}